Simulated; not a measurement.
{"series": "on Ru(0001), with a quarter layer of O in hcp hollows (2×2): MCl₄ dissociates at its bond to Cl", "what_changes": "the central atom M", "about": "These values are gathered from the members' own records, and the series may have further members that aren't given here. A pair of members is compared in the methods that have both. The methods disagree on it if two put it in opposite orders, each by more than any stated margin, and it's otherwise too close to tell if one is within that margin. Signs are counted likewise. A percentage is null where the mean size is within the margin. Agreement between methods doesn't show that they're right.", "quantities": [{"quantity": "the barrier from the lowest earlier minimum on the surface to the saddle, in eV", "methods_and_checks": ["Plane-wave PAW DFT on slabs in the DFT code, with no zero-point terms. A learned potential proposed the structures, r²SCAN+rVV10 converged them, and any other method is a single point on those. This sort of step missed our check against measurements. Against 10 barriers from the gas to the dissociation of H₂, CH₄ and NH₃ on elemental metals, derived from experiments, r²SCAN+rVV10 was off by 0.34 eV on average (55% of their mean size), and too low in 9. Of 24 differences over 0.3 eV between those cases, r²SCAN+rVV10 had the right sign in 24, and was off by 0.26 eV (35%) on average. Most of the references are for a rigid face, where ours relaxes. That of H₂ on Ru is on the way in from the gas, where ours is a later saddle. No precursor was checked. RPBE has no dispersion term, so can put a state that dispersion binds, as it does a large adsorbed molecule, far too high. The methods' agreement is therefore also counted without it."], "members": [{"member": "Hf", "r²SCAN+rVV10": 0.36, "rev-vdW-DF2": 0.28, "RPBE": 0.27}, {"member": "Ti", "note": "Its own record lists a doubt. Its saddle is very loose, or another motion's.", "r²SCAN+rVV10": 0.3, "rev-vdW-DF2": 0.3, "RPBE": 0.3}], "agreement": {"margin": 0.03, "all methods but RPBE": {"on_each_member's_sign": {"agree": 2, "disagree": 0}, "on_each_pair's_order": {"agree": 0, "disagree": 0, "too_close_to_tell": 1}}, "all methods": {"on_each_member's_sign": {"agree": 2, "disagree": 0}, "on_each_pair's_order": {"agree": 0, "disagree": 0, "too_close_to_tell": 1}}, "rev-vdW-DF2 against r²SCAN+rVV10": {"on_each_member's_sign": {"agree": 2, "disagree": 0}, "on_each_pair's_order": {"agree": 0, "disagree": 0, "too_close_to_tell": 1}, "mean_difference": -0.04, "mean_absolute_difference_as_percent_of_the_mean_size": 12.1, "mean_absolute_difference_in_changes_between_members_as_percent_of_their_mean_size": 133.3}, "RPBE against r²SCAN+rVV10": {"on_each_member's_sign": {"agree": 2, "disagree": 0}, "on_each_pair's_order": {"agree": 0, "disagree": 0, "too_close_to_tell": 1}, "mean_difference": -0.045, "mean_absolute_difference_as_percent_of_the_mean_size": 13.6, "mean_absolute_difference_in_changes_between_members_as_percent_of_their_mean_size": 150.0}}}, {"quantity": "the largest rise on the whole way from the reactants to the products, any desorption included, in eV", "methods_and_checks": ["Plane-wave PAW DFT on slabs in the DFT code, with no zero-point terms. A learned potential proposed the structures, r²SCAN+rVV10 converged them, and any other method is a single point on those. This sort of step missed our check against measurements. Against 10 barriers from the gas to the dissociation of H₂, CH₄ and NH₃ on elemental metals, derived from experiments, r²SCAN+rVV10 was off by 0.34 eV on average (55% of their mean size), and too low in 9. Of 24 differences over 0.3 eV between those cases, r²SCAN+rVV10 had the right sign in 24, and was off by 0.26 eV (35%) on average. Most of the references are for a rigid face, where ours relaxes. That of H₂ on Ru is on the way in from the gas, where ours is a later saddle. No precursor was checked. RPBE has no dispersion term, so can put a state that dispersion binds, as it does a large adsorbed molecule, far too high. The methods' agreement is therefore also counted without it."], "members": [{"member": "Hf", "r²SCAN+rVV10": 0.36, "rev-vdW-DF2": 0.28, "RPBE": 0.27}, {"member": "Ti", "note": "Its own record lists a doubt. Its saddle is very loose, or another motion's.", "r²SCAN+rVV10": 0.3, "rev-vdW-DF2": 0.3, "RPBE": 0.3}], "agreement": {"margin": 0.03, "all methods but RPBE": {"on_each_member's_sign": {"agree": 2, "disagree": 0}, "on_each_pair's_order": {"agree": 0, "disagree": 0, "too_close_to_tell": 1}}, "all methods": {"on_each_member's_sign": {"agree": 2, "disagree": 0}, "on_each_pair's_order": {"agree": 0, "disagree": 0, "too_close_to_tell": 1}}, "rev-vdW-DF2 against r²SCAN+rVV10": {"on_each_member's_sign": {"agree": 2, "disagree": 0}, "on_each_pair's_order": {"agree": 0, "disagree": 0, "too_close_to_tell": 1}, "mean_difference": -0.04, "mean_absolute_difference_as_percent_of_the_mean_size": 12.1, "mean_absolute_difference_in_changes_between_members_as_percent_of_their_mean_size": 133.3}, "RPBE against r²SCAN+rVV10": {"on_each_member's_sign": {"agree": 2, "disagree": 0}, "on_each_pair's_order": {"agree": 0, "disagree": 0, "too_close_to_tell": 1}, "mean_difference": -0.045, "mean_absolute_difference_as_percent_of_the_mean_size": 13.6, "mean_absolute_difference_in_changes_between_members_as_percent_of_their_mean_size": 150.0}}}, {"quantity": "the saddle's energy from the gas, in eV", "methods_and_checks": ["Plane-wave PAW DFT on slabs in the DFT code, with no zero-point terms. A learned potential proposed the structures, r²SCAN+rVV10 converged them, and any other method is a single point on those. This sort of step missed our check against measurements. Against 10 barriers from the gas to the dissociation of H₂, CH₄ and NH₃ on elemental metals, derived from experiments, r²SCAN+rVV10 was off by 0.34 eV on average (55% of their mean size), and too low in 9. Of 24 differences over 0.3 eV between those cases, r²SCAN+rVV10 had the right sign in 24, and was off by 0.26 eV (35%) on average. Most of the references are for a rigid face, where ours relaxes. That of H₂ on Ru is on the way in from the gas, where ours is a later saddle. No precursor was checked. RPBE has no dispersion term, so can put a state that dispersion binds, as it does a large adsorbed molecule, far too high. The methods' agreement is therefore also counted without it."], "members": [{"member": "Hf", "r²SCAN+rVV10": -2.45, "rev-vdW-DF2": -2.01, "RPBE": -0.05}, {"member": "Ti", "note": "Its own record lists a doubt. Its saddle is very loose, or another motion's.", "r²SCAN+rVV10": -2.53, "rev-vdW-DF2": -2.06, "RPBE": -0.09}], "agreement": {"margin": 0.03, "all methods but RPBE": {"on_each_member's_sign": {"agree": 2, "disagree": 0}, "on_each_pair's_order": {"agree": 1, "disagree": 0}}, "all methods": {"on_each_member's_sign": {"agree": 2, "disagree": 0}, "on_each_pair's_order": {"agree": 1, "disagree": 0}}, "rev-vdW-DF2 against r²SCAN+rVV10": {"on_each_member's_sign": {"agree": 2, "disagree": 0}, "on_each_pair's_order": {"agree": 1, "disagree": 0}, "mean_difference": 0.455, "mean_absolute_difference_as_percent_of_the_mean_size": 18.3, "mean_absolute_difference_in_changes_between_members_as_percent_of_their_mean_size": 37.5}, "RPBE against r²SCAN+rVV10": {"on_each_member's_sign": {"agree": 2, "disagree": 0}, "on_each_pair's_order": {"agree": 1, "disagree": 0}, "mean_difference": 2.42, "mean_absolute_difference_as_percent_of_the_mean_size": 97.2, "mean_absolute_difference_in_changes_between_members_as_percent_of_their_mean_size": 50.0}}}, {"quantity": "the adsorption energy, in eV", "methods_and_checks": ["Plane-wave PAW DFT on slabs in the DFT code, with no zero-point terms. A learned potential proposed the structures, r²SCAN+rVV10 converged them, and any other method is a single point on those. This sort of step missed our check against measurements. Against 10 barriers from the gas to the dissociation of H₂, CH₄ and NH₃ on elemental metals, derived from experiments, r²SCAN+rVV10 was off by 0.34 eV on average (55% of their mean size), and too low in 9. Of 24 differences over 0.3 eV between those cases, r²SCAN+rVV10 had the right sign in 24, and was off by 0.26 eV (35%) on average. Most of the references are for a rigid face, where ours relaxes. That of H₂ on Ru is on the way in from the gas, where ours is a later saddle. No precursor was checked. RPBE has no dispersion term, so can put a state that dispersion binds, as it does a large adsorbed molecule, far too high. The methods' agreement is therefore also counted without it."], "members": [{"member": "Hf", "r²SCAN+rVV10": -2.81, "rev-vdW-DF2": -2.29, "RPBE": -0.32}, {"member": "Ti", "note": "Its own record lists a doubt.", "r²SCAN+rVV10": -2.84, "rev-vdW-DF2": -2.35, "RPBE": -0.39}], "agreement": {"margin": 0.03, "all methods but RPBE": {"on_each_member's_sign": {"agree": 2, "disagree": 0}, "on_each_pair's_order": {"agree": 0, "disagree": 0, "too_close_to_tell": 1}}, "all methods": {"on_each_member's_sign": {"agree": 2, "disagree": 0}, "on_each_pair's_order": {"agree": 0, "disagree": 0, "too_close_to_tell": 1}}, "rev-vdW-DF2 against r²SCAN+rVV10": {"on_each_member's_sign": {"agree": 2, "disagree": 0}, "on_each_pair's_order": {"agree": 0, "disagree": 0, "too_close_to_tell": 1}, "mean_difference": 0.505, "mean_absolute_difference_as_percent_of_the_mean_size": 17.9, "mean_absolute_difference_in_changes_between_members_as_percent_of_their_mean_size": null}, "RPBE against r²SCAN+rVV10": {"on_each_member's_sign": {"agree": 2, "disagree": 0}, "on_each_pair's_order": {"agree": 0, "disagree": 0, "too_close_to_tell": 1}, "mean_difference": 2.47, "mean_absolute_difference_as_percent_of_the_mean_size": 87.4, "mean_absolute_difference_in_changes_between_members_as_percent_of_their_mean_size": null}}}]}